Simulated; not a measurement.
{"title": "A matched pair for the selective deposition of Ru: Ru(EtCp)₂, with SiMe₂(NMe₂)₂ as the inhibitor, on oxidised W and on SiOCH", "precursor": "Ru(EtCp)₂ [bis(ethylcyclopentadienyl)ruthenium]", "inhibitor": "SiMe₂(NMe₂)₂ [bis(dimethylamino)dimethylsilane]", "co-reactant": "H₂ [hydrogen]", "series": ["Selective deposition: Ru(EtCp)₂ [bis(ethylcyclopentadienyl)ruthenium], after SiMe₂(NMe₂)₂ [bis(dimethylamino)dimethylsilane], on two surfaces. The first is each member in turn, and the second is methylated amorphous SiO₂ (a model of SiOCH), with 2.8 Si–CH₃ and 1.4 OH per nm²", "Selective deposition: Ru(EtCp)₂ [bis(ethylcyclopentadienyl)ruthenium], after each inhibitor, on two surfaces. The first is amorphous WO₃ with 4.1 OH per nm² (a model of tungsten's native oxide), and the second is methylated amorphous SiO₂ (a model of SiOCH), with 2.8 Si–CH₃ and 1.4 OH per nm²"], "method": "Plane-wave PAW DFT, on periodic slabs. Learned potentials quenched any glass and proposed the poses and paths, and r²SCAN+rVV10 refined the lowest, so it gives the structures, bond lengths and charges. The other functionals' energies are single points on those structures, with hybrids only where the slab has a gap. A lower pose or path may exist, and only a few sorts of first reaction were searched. On a layer those were up to three sorts at what is left of the surface, and one attack on the inhibitor.", "known_errors": "Such calculations failed our test of whether they predict a measured selectivity. A kinetic rule, which we fixed beforehand, turned their energies into a call of growth on one surface, on the other, or with no selectivity. It was right for 22 of 50 published cases (44%), where always saying “no selectivity” is right for 25. Of the 25 selective cases it got 6 and had 3 backwards, and it called 9 of the other 25 selective. Where all the functionals agreed it was right for 19 of 38. On 24 further cases it got 11, as does that same guess. This tests the slabs, the energies and that rule together, and says nothing of any one energy's accuracy. The simpler comparisons of rates that are given here weren't tested themselves, and neither they nor the methods' agreement should be read as a forecast of whether or where a film grows. Each surface is one small, ideal patch, which is taken to stay as it is. A rate is that of the most reactive site that was found, however scarce, so a face with few such sites can seem as reactive as one with many. Steps, grain boundaries, dirt, later reactions, the precursor's decomposition in the gas and the growth of nuclei are left out, so a ratio of first steps' rates isn't a film's selectivity. This method's transition states missed our check against measurements: r²SCAN+rVV10 put 18 of 19, mostly of small molecules on silicon and metals, lower against the gas than experiments do, and was off by 0.38 eV on average (76% of their mean size, or 3.7 decades in a rate at 250 °C), and rev-vdW-DF2 by 0.30 eV (59%). A second check judged r²SCAN+rVV10's mean errors by pass marks that we fixed beforehand. Its measurements are mostly of small molecules, and its desorptions mostly of weakly bound ones, near 200 K. The 55 free-energy barriers to desorption from metals were 22% off, mostly too high, which passes, but is no better than guessing one value for all (rev-vdW-DF2 was 30% off, mostly too low, and misses). Without Au and Ag r²SCAN+rVV10's error is 32%, which would miss. The 31 on bare oxides and graphite were 18% off, which passes (rev-vdW-DF2 was 29% off, and misses). The 20 prefactors of desorption were 1.5 decades off, mostly too high, which only just passes, but is no better than guessing one value for all. The 16 free-energy barriers to a first reaction on metals were 26% off, mostly too low, which misses (rev-vdW-DF2 was 26% off, mostly too low, and misses). The 14 free-energy barriers to a layer's decomposition on metals were 51% off, mostly too high, which misses, and is no better than guessing one value for all (rev-vdW-DF2 was 50% off, and misses). The worst was four times too high, in a perfect layer that left its fragments no free site, and 3 more layers gave no value. The 10 chances that a precursor reacts at a collision were 4.2 decades off, too high in 8, which misses, and is no better than guessing one value for all (rev-vdW-DF2 was 4.0 decades off, too high in 8, and misses). About half of those references are our estimates from the dose that saturates a face, whereas the calculation is for its best site. The 12 chances that H₂ or CH₄ reacts at a collision with a metal were 1.6 decades off, too high in 12, which passes (rev-vdW-DF2 was 1.0 decades off, too high in 10, and passes). The 43 full layers' densities were 27% off, which misses. On metals the outcome was right for 42 of 43 molecules that react on heating, and 18 of 27 that leave whole, which misses. Another 5 of its slowest cases hadn't ended. No rate was checked for a precursor of Mo, Ru or Hf, on a native oxide, or for any precursor on a layer. The SiOCH slab may not be in its lowest form. ", "definitions": "Energies are electronic ones, in eV, with no zero-point term. A binding energy, a top and a reaction energy count from the surface and the molecule apart, and are negative where they lie lower. A reaction's top is its highest saddle, or what stands in for one, and its products may lie higher still. Its barrier is that top above the whole molecule's bound state, as it's given. No barrier was searched between that state and the gas or a path's start, so the desorption barrier is taken as the binding's size. A reaction's values are those of the site where its path was followed, and its product may lie lower at another. A table of the fastest reaction's rates takes each method's own fastest at each temperature. But on a layer each reaction's way in from the gas was followed too, and gives the top where it's the harder step. A layer's loss counts from the intact layer, with any co-reactant apart. It's that of one of the better-held molecules, so a weaker one may go sooner, and the last ones later. A method that has no value for it is given r²SCAN+rVV10's in the fates. Those and the uptakes are a freshly dosed layer's, before any co-reactant. A star marks what is bound to the surface, and ·H a molecule or ligand that has taken up a hydrogen.", "rates": {"about": "Rates are by transition-state theory, from each named method's energies on r²SCAN+rVV10's structures, with a value for each temperature. The spread is the range of the methods' logarithms. rev-vdW-DF2 and optB88-vdW are close kin, so their agreement shows little. Gases are ideal, with their translation, rigid rotation, symmetry number and spin. Calculated vibrations are r²SCAN+rVV10's harmonic ones, of the whole molecule and of the surface's light atoms that it engages. A small imaginary one counts as real, and any under 50 cm⁻¹ is raised to that. Estimated vibrations come from a rule of ours, which turns a gas's rigid motions into soft vibrations and is fitted to calculated ones, so their prefactors are only typical ones. On 919 calculated states, most of them outside that fit, it misses the free energy's thermal part by 12% on average (about 13-fold in a rate at 280 °C), and by far more with bulky ligands, so it's shifted to match a like calculated state where there is one. For a bulky precursor that is bonded or reacting on an insulator's layer, that shift instead comes from fits of ours to how tightly its structure is held, made on about 4,000 calculated states. With each face left out in turn, they miss those states' thermal part by 5% on average (about threefold in a rate at 250 °C). They're less sure in the most crowded states, and at a top that is no saddle. Every site is taken to cover 0.2 nm², to match the calculated one, to ignore its neighbours and to trap each molecule that strikes it while it's empty. Desorption follows from that by detailed balance. “At once” marks a constant over kT/h, about 10¹³ s⁻¹, where this theory fails and no spread is given. A reaction's rate is how fast an unreacted site is converted for good, if that were its only reaction. A product can fall back until its by-product leaves, or until a further step uses it up, which is assumed to take a second. Only the time that a site spends unreacted is counted, so a rate can exceed that step's. A layer's group that leaves as a molecule counts as lost only once it's in the gas. The rate includes the wait for a molecule, so it can't exceed the collisions, and methods that all reach that limit may still differ on the barrier. Tunnelling, other conformers and a weakly bound molecule's free gliding are left out, so the spread isn't the whole error. These are single steps on an ideal face, and not rates of growth.", "celsius": [150, 250, 350], "pressures_Pa": {"precursor": 10, "inhibitor": 100, "co-reactant": 100}}, "surfaces": {"oxidised W": {"is": "amorphous WO₃ with 4.1 OH per nm² (a model of tungsten's native oxide)", "note": "This is one patch of 1.5 nm² of one glass, whose sites differ from each other and from other patches'. All of its W is W(VI), where a real native oxide has lower oxides and the metal beneath it, which can take or give electrons.", "slab's_band_edges_from_the_vacuum_eV": {"r²SCAN+rVV10": {"highest_filled": -8.19, "lowest_empty": -5.36}, "HSE06-D3(BJ)": {"highest_filled": -8.97, "lowest_empty": -5.14}}}, "SiOCH": {"is": "methylated amorphous SiO₂ (a model of SiOCH), with 2.8 Si–CH₃ and 1.4 OH per nm²", "note": "This is one patch of 1.5 nm² of one glass, whose sites differ from each other and from other patches'. It has strained small rings, and hollows about 5 Å deep. Its methyls are all on top, where a real low-k film also has them inside, and often pores.", "slab's_band_edges_from_the_vacuum_eV": {"r²SCAN+rVV10": {"highest_filled": -7.73, "lowest_empty": -1.43}, "HSE06-D3(BJ)": {"highest_filled": -8.57, "lowest_empty": -1.24}}}}, "precursor_on_the_clean_surfaces": {"SiOCH": {"cell": "1.45 nm², 109 atoms before the gas, 1×1 k-points and 540 eV", "whole_molecule": {"shortest_distances_Å": {"its C to the face's H": 2.1}, "bader_charge_of_the_bound_molecule_e": 0.03, "binding_energy_eV": {"r²SCAN+rVV10": -0.84, "rev-vdW-DF2": -0.77, "optB88-vdW": -1.1, "HSE06-D3(BJ)": -0.97, "ωB97M-V": -0.9, "spread": "0.33 eV (39%)"}, "vibrations": "calculated", "desorption": {"log10_prefactor_per_second_at_250_C": 17.3, "log10_rate_constant_per_second": {"r²SCAN+rVV10": [8.6, 10.3, 11.4], "rev-vdW-DF2": [9.3, 10.9, 11.9], "optB88-vdW": [5.5, 7.8, 9.3], "HSE06-D3(BJ)": [7.0, 9.0, 10.3], "ωB97M-V": [7.8, 9.6, 10.8], "spread": [3.8, 3.1, 2.6]}}}, "fastest_reaction_by_r²SCAN+rVV10_at_250_C": {"equation": "O–H* + Ru(EtCp)₂ → O–Ru(EtCp)* + EtCpH", "doubts": ["Some of these results are doubtful; see the notes after them."], "sort": "exchange of its EtCp with the face's O–H", "lengths_at_its_top_Å": {"O–H, parting": 1.24, "H–C, forming": 1.35, "Ru–O, forming": 2.17}, "reaction_energy_with_the_by_product_in_the_gas_eV": {"r²SCAN+rVV10": 1.98, "rev-vdW-DF2": 1.89, "optB88-vdW": 1.57, "HSE06-D3(BJ)": 1.96, "ωB97M-V": 2.02, "spread": "0.45 eV (23%)"}, "desorption_barrier_of_the_by_product_eV": {"r²SCAN+rVV10": 1.73, "rev-vdW-DF2": 1.62, "optB88-vdW": 1.71, "HSE06-D3(BJ)": 1.57, "ωB97M-V": 1.57, "spread": "0.16 eV (9%)"}, "vibrations": "calculated", "log10_prefactor_per_second_at_250_C": 12.2, "notes_on_the_results": {"doubts": ["A stretch of its way has no located saddle, and a higher one may lie there."]}}}}, "inhibitor_on_the_clean_surfaces": {"oxidised W": {"cell": "1.46 nm², 105 atoms before the gas, 1×1 k-points and 540 eV", "doubts": ["Some of these results are doubtful; see the notes after them."], "whole_molecule": {"shortest_distances_Å": {"its N to the face's W": 2.34}, "its_most_stretched_bond": "Si–N, by 5%", "bader_charge_of_the_bound_molecule_e": 0.31, "binding_energy_eV": {"r²SCAN+rVV10": -1.28, "rev-vdW-DF2": -1.08, "optB88-vdW": -1.4, "HSE06-D3(BJ)": -0.99, "ωB97M-V": -1.29, "spread": "0.41 eV (32%)"}, "vibrations": "calculated", "desorption": {"log10_prefactor_per_second_at_250_C": 21.2, "log10_rate_constant_per_second": {"r²SCAN+rVV10": [8.1, 10.6, 12.3], "rev-vdW-DF2": [10.4, 12.5, "at once"], "optB88-vdW": [6.6, 9.4, 11.3], "HSE06-D3(BJ)": [11.5, "at once", "at once"], "ωB97M-V": [7.9, 10.5, 12.2], "spread": [4.9, null, null]}}}, "fastest_reaction_by_r²SCAN+rVV10_at_250_C": {"equation": "O–H* + SiMe₂(NMe₂)₂ → O–SiMe₂(NMe₂)* + HNMe₂, with further changes of bonds", "doubts": ["Some of these results are doubtful; see the notes after them."], "sort": "exchange of its NMe₂ with the face's O–H", "lengths_at_its_top_Å": {"O–H, parting": 1.54, "H–N, forming": 1.07, "Si–O, forming": 2.89}, "reaction_energy_with_the_by_product_in_the_gas_eV": {"r²SCAN+rVV10": -1.66, "rev-vdW-DF2": -1.57, "optB88-vdW": -1.78, "HSE06-D3(BJ)": -1.78, "spread": "0.21 eV (13%)"}, "desorption_barrier_of_the_by_product_eV": {"r²SCAN+rVV10": 0.5, "rev-vdW-DF2": 0.44, "optB88-vdW": 0.6, "HSE06-D3(BJ)": 0.53, "spread": "0.16 eV (32%)"}, "vibrations": "calculated", "notes_on_the_results": {"doubts": ["Another proposed path, which might be lower, came to nothing in DFT.", "Its saddle is very loose, or another motion's.", "Bonds other than its own changed too, and the energies include that."]}}, "other_reactions": [{"equation": "SiMe₂(NMe₂)₂ → SiMe₂(NMe₂)* + NMe₂*", "r²SCAN+rVV10": {"reaction_energy_eV": -1.65}, "notes_on_the_results": {"doubts": ["At 250 °C its product mostly falls back."]}}], "notes_on_the_results": {"doubts": ["D3's coefficients for W switch near these structures, by a step of about 0.13 eV for each such atom, so HSE06-D3(BJ)'s values are less sure."]}}, "SiOCH": {"cell": "1.45 nm², 109 atoms before the gas, 1×1 k-points and 540 eV", "whole_molecule": {"shortest_distances_Å": {"its N to the face's H": 1.6}, "bader_charge_of_the_bound_molecule_e": 0.1, "binding_energy_eV": {"r²SCAN+rVV10": -0.92, "rev-vdW-DF2": -0.86, "optB88-vdW": -1.1, "HSE06-D3(BJ)": -0.95, "ωB97M-V": -0.9, "spread": "0.24 eV (26%)"}, "vibrations": "calculated", "desorption": {"log10_prefactor_per_second_at_250_C": 18.3, "log10_rate_constant_per_second": {"r²SCAN+rVV10": [8.5, 10.4, 11.6], "rev-vdW-DF2": [9.1, 10.8, 12.0], "optB88-vdW": [6.3, 8.6, 10.1], "HSE06-D3(BJ)": [8.0, 10.0, 11.3], "ωB97M-V": [8.6, 10.5, 11.7], "spread": [2.8, 2.2, 1.9]}}}, "fastest_reaction_by_r²SCAN+rVV10_at_250_C": {"equation": "O–H* + SiMe₂(NMe₂)₂ → O–SiMe₂(NMe₂)* + HNMe₂", "sort": "exchange of its NMe₂ with the face's O–H", "lengths_at_its_top_Å": {"O–H, parting": 1.72, "H–N, forming": 1.04, "Si–O, forming": 2.26}, "reaction_energy_with_the_by_product_in_the_gas_eV": {"r²SCAN+rVV10": -1.1, "rev-vdW-DF2": -1.01, "optB88-vdW": -1.2, "HSE06-D3(BJ)": -1.18, "ωB97M-V": -1.14, "spread": "0.19 eV (17%)"}, "desorption_barrier_of_the_by_product_eV": {"r²SCAN+rVV10": 0.42, "rev-vdW-DF2": 0.39, "optB88-vdW": 0.57, "HSE06-D3(BJ)": 0.47, "ωB97M-V": 0.46, "spread": "0.18 eV (43%)"}, "vibrations": "calculated", "log10_prefactor_per_second_at_250_C": 11.1}}}, "inhibitor_layers": {"oxidised W": {"form": "a layer of SiC₄H₁₃N from SiMe₂(NMe₂)₂, held by Si–O bonds, in place of some of the face's H (SiMe₂(NMe₂)₂ + 2 H* → SiC₄H₁₃N* + C₂H₇N)", "doubts": ["Some of these results are doubtful; see the notes after them."], "molecules_in_the_cell": 3, "molecules_per_nm2": 2.0, "height_Å": 3.1, "bonds_to_the_face": {"Si–O": {"for_each_molecule": 1.0, "mean_Å": 1.6}}, "hydrogen_bonds": {"its N–H to the face's O": {"for_each_molecule": 1.0, "mean_Å": 1.87}}, "share_of_the_face_hidden_from_above": 0.79, "widest_opening_from_above_Å": 2.8, "widest_opening_with_one_missing_Å": 6.4, "energy_of_adding_the_first_eV": {"r²SCAN+rVV10": -1.74, "rev-vdW-DF2": -1.69, "optB88-vdW": -1.92, "HSE06-D3(BJ)": -1.88, "ωB97M-V": -1.75, "spread": "0.23 eV (13%)"}, "notes_on_the_results": {"doubts": ["A lone molecule's first product reacted further as DFT relaxed it, and the layer is of what it became. In a crowded layer that might not happen.", "D3's coefficients for W switch near these structures, by a step of about 0.13 eV for each such atom, so HSE06-D3(BJ)'s values are less sure."]}}, "SiOCH": {"form": "a layer of SiC₄H₁₂N from SiMe₂(NMe₂)₂, held by Si–O bonds, in place of some of the face's H (SiMe₂(NMe₂)₂ + H* → SiC₄H₁₂N* + C₂H₇N)", "doubts": ["Some of these results are doubtful; see the notes after them."], "molecules_in_the_cell": 1, "molecules_per_nm2": 0.7, "height_Å": 3.2, "bonds_to_the_face": {"Si–O": {"for_each_molecule": 1.0, "mean_Å": 1.64}}, "share_of_the_face_hidden_from_above": 0.26, "widest_opening_from_above_Å": 9.1, "face's_protons_left_in_the_cell": {"O–H": 1}, "energy_of_adding_the_first_eV": {"r²SCAN+rVV10": -1.12, "rev-vdW-DF2": -1.04, "optB88-vdW": -1.25, "HSE06-D3(BJ)": -1.21, "ωB97M-V": -1.17, "spread": "0.21 eV (19%)"}, "loss_by_H₂": {"equation": "C₄H₁₂NSi* + H₂ → C₄H₁₃NSi + H*", "reaction_energy_with_the_by_product_in_the_gas_eV": {"r²SCAN+rVV10": 1.63, "rev-vdW-DF2": 1.53, "optB88-vdW": 1.8, "HSE06-D3(BJ)": 1.63, "ωB97M-V": 1.66, "spread": "0.27 eV (17%)"}, "vibrations": "calculated", "log10_rate_per_molecule_per_second": {"r²SCAN+rVV10": [-27.3, -21.5, -17.5], "rev-vdW-DF2": [-25.9, -20.4, -16.6], "optB88-vdW": [-27.0, -21.2, -17.3], "HSE06-D3(BJ)": [-27.5, -21.6, -17.6], "ωB97M-V": [-28.9, -22.8, -18.6], "spread": [3.0, 2.4, 2.0]}}, "notes_on_the_results": {"doubts": ["The layer that we call full hides 26% of the face, not counting the face's own groups, and has an opening 9.1 Å wide. One more molecule can be added, and only our criterion on its energy stops the layer there."]}}}, "precursor_on_a_full_layer": {"oxidised W": {"cell": "1.46 nm², with 156 atoms in the slab and its layer, 1×1 k-points and a cutoff of 540 eV", "doubts": ["Some of these results are doubtful; see the notes after them."], "not_searched": ["The layer leaves no site for exchange of its EtCp with the face's O–H.", "The clean face's reaction Ru(EtCp)₂ → Ru(EtCp)* + EtCp* wasn't searched here.", "The clean face's reaction Ru(EtCp)₂ → C₁₄H₁₇Ru* + H*, by C–H scission wasn't searched here."], "whole_molecule": {"shortest_distances_Å": {"its C to an inhibitor's H": 2.62}, "height_of_its_Ru_above_the_undisturbed_layer's_highest_heavy_atom_Å": 2.0, "bader_charge_of_the_bound_molecule_e": 0.02, "binding_energy_eV": {"r²SCAN+rVV10": -0.82, "rev-vdW-DF2": -0.7, "optB88-vdW": -1.04, "HSE06-D3(BJ)": -0.88, "ωB97M-V": -0.96, "spread": "0.34 eV (41%)"}, "vibrations": "estimated", "desorption": {"log10_prefactor_per_second_at_250_C": 18.2, "log10_rate_constant_per_second": {"r²SCAN+rVV10": [9.9, 11.5, 12.5], "rev-vdW-DF2": [11.2, 12.6, "at once"], "optB88-vdW": [7.1, 9.3, 10.7], "HSE06-D3(BJ)": [9.1, 10.9, 12.0], "ωB97M-V": [8.1, 10.1, 11.3], "spread": [4.1, 3.3, null]}}}, "notes_on_the_results": {"doubts": ["D3's coefficients for W switch near these structures, by a step of about 0.13 eV for each such atom, so HSE06-D3(BJ)'s values are less sure."]}}, "SiOCH": {"cell": "1.45 nm², with 126 atoms in the slab and its layer, 1×1 k-points and a cutoff of 540 eV", "whole_molecule": {"shortest_distances_Å": {"its H to the face's O": 2.52}, "height_of_its_Ru_above_the_undisturbed_layer's_highest_heavy_atom_Å": 0.2, "bader_charge_of_the_bound_molecule_e": 0.01, "binding_energy_eV": {"r²SCAN+rVV10": -0.76, "rev-vdW-DF2": -0.7, "optB88-vdW": -1.03, "HSE06-D3(BJ)": -0.87, "ωB97M-V": -0.88, "spread": "0.33 eV (43%)"}, "vibrations": "estimated", "desorption": {"log10_prefactor_per_second_at_250_C": 18.2, "log10_rate_constant_per_second": {"r²SCAN+rVV10": [10.5, 12.0, 13.0], "rev-vdW-DF2": [11.2, 12.6, "at once"], "optB88-vdW": [7.3, 9.4, 10.8], "HSE06-D3(BJ)": [9.2, 11.0, 12.1], "ωB97M-V": [9.1, 10.9, 12.0], "spread": [3.9, 3.2, null]}}}, "fastest_reaction_by_r²SCAN+rVV10_at_250_C": {"equation": "O–H* + Ru(EtCp)₂ → O–Ru(EtCp)* + EtCpH", "doubts": ["Some of these results are doubtful; see the notes after them."], "sort": "exchange of its EtCp with the face's O–H", "lengths_at_its_top_Å": {"O–H, parting": 1.25, "H–C, forming": 1.35, "Ru–O, forming": 2.15}, "reaction_energy_with_the_by_product_in_the_gas_eV": {"r²SCAN+rVV10": 2.4, "rev-vdW-DF2": 2.39, "optB88-vdW": 2.01, "HSE06-D3(BJ)": 2.4, "ωB97M-V": 2.39, "spread": "0.39 eV (16%)"}, "desorption_barrier_of_the_by_product_eV": {"r²SCAN+rVV10": 1.46, "rev-vdW-DF2": 1.44, "optB88-vdW": 1.54, "HSE06-D3(BJ)": 1.3, "ωB97M-V": 1.3, "spread": "0.24 eV (16%)"}, "vibrations": "estimated", "log10_prefactor_per_second_at_250_C": 13.1, "notes_on_the_results": {"doubts": ["Its saddle wasn't followed down to the reactants and the products."]}}}}, "precursor_on_a_layer_with_one_molecule_missing": {"oxidised W": {"cell": "1.46 nm², with 139 atoms in the slab and its layer, 1×1 k-points and a cutoff of 540 eV", "doubts": ["Some of these results are doubtful; see the notes after them."], "not_searched": ["The clean face's reaction Ru(EtCp)₂ → Ru(EtCp)* + EtCp* wasn't searched here.", "The clean face's reaction Ru(EtCp)₂ → C₁₄H₁₇Ru* + H*, by C–H scission wasn't searched here."], "whole_molecule": {"shortest_distances_Å": {"its H to the face's W": 3.1}, "height_of_its_Ru_above_the_undisturbed_layer's_highest_heavy_atom_Å": 0.8, "bader_charge_of_the_bound_molecule_e": 0.01, "binding_energy_eV": {"r²SCAN+rVV10": -1.09, "rev-vdW-DF2": -1.01, "optB88-vdW": -1.4, "HSE06-D3(BJ)": -1.19, "spread": "0.39 eV (36%)"}, "vibrations": "estimated", "desorption": {"log10_prefactor_per_second_at_250_C": 18.2, "log10_rate_constant_per_second": {"r²SCAN+rVV10": [6.6, 8.8, 10.3], "rev-vdW-DF2": [7.5, 9.6, 11.0], "optB88-vdW": [2.9, 5.9, 7.8], "HSE06-D3(BJ)": [5.4, 7.9, 9.5], "spread": [4.6, 3.7, 3.2]}}}, "other_reactions": [{"equation": "[C₄H₁₂NSi]H* + Ru(EtCp)₂ → [C₄H₁₂NSi]Ru(EtCp)* + EtCpH, where the inhibitor's group is in square brackets", "r²SCAN+rVV10": {"reaction_energy_with_the_by_product_in_the_gas_eV": 2.09}}], "notes_on_the_results": {"doubts": ["D3's coefficients for W switch near these structures, by a step of about 0.13 eV for each such atom, so HSE06-D3(BJ)'s values are less sure."]}}, "SiOCH": "The cell holds one molecule, so this is the clean surface."}, "comparison": {"about": "These are calculated steps on ideal slabs, and no forecast of whether or where a film grows, even where the methods agree. A rule that we built on such steps called 22 of 50 published cases of selective deposition rightly (44%), where always saying “no selectivity” gets 25. What follows comes from the same states as the rates above. The precursor's uptake is how often an empty site gains it for at least a second. Where the bound molecule stays that long, every collision is assumed to count, less any that a calculated saddle before that state turns back. Otherwise it's the collisions times the chance of its likeliest reaction that leaves its central atom there. It has a range where a product can fall back or carry that atom off, or where the whole molecule, if it ignored its neighbours, would fill most sites but leaves within a second, as the further step that uses that state up takes a second or no time. Where r²SCAN+rVV10 has a by-product leave within that second, its calculated exit is the further step, and gives no range. By our own criterion the inhibitor stays where a lone molecule takes the layer's form within 100 s at 100 Pa, and then can't return to the gas within a second. A form that loses an H to a metal, or an acidic one to a bare metallic nitride's N or a metal's adsorbed O (whose hop to the metal is assumed), stays instead unless it's over 0.2 eV uphill in free energy, with that H adsorbed or gone as H₂ at 0.1 Pa, and always where we lack the H's energy. The layer is then taken to be complete, unless heat removes one of its molecules, or takes one over the top of a scission on a metal (other than a β hydrogen's), within a second, which may only thin it, and the precursor then has no rate. Nor has it where a form that wouldn't last crosses such a top, or loses one of two fragments other than H, sooner than it returns to the gas. Otherwise, where no form stays the surface is taken to be clean, though a few molecules may still break there, and where only another form does, whose layer wasn't calculated, the precursor has no rate. A layer is full by our own cut-off on what a further molecule gains, and a missing molecule's site is as it was before the inhibitor came. Further bonds, cross-links and reactions of a molecule's leftover ligands are left out, and only a few sorts of loss were searched. A form that has given off a by-product is assumed not to return, though on a hydroxylated oxide it might, by taking a neighbouring OH's proton.", "the_inhibitor's_fate": {"oxidised W": {"note": "These leave out its decomposition, which has no calculated rate.", "r²SCAN+rVV10": ["stays", "stays", "stays"], "rev-vdW-DF2": ["stays", "stays", "stays"], "optB88-vdW": ["stays", "stays", "stays"], "HSE06-D3(BJ)": ["stays", "stays", "stays"]}, "SiOCH": {"note": "These leave out its decomposition, which has no calculated rate.", "r²SCAN+rVV10": ["stays", "stays", "stays"], "rev-vdW-DF2": ["stays", "stays", "stays"], "optB88-vdW": ["stays", "stays", "stays"], "HSE06-D3(BJ)": ["stays", "stays", "stays"], "ωB97M-V": ["stays", "stays", "stays"]}}, "log10_of_the_precursor's_uptake_on_oxidised W_over_that_on_SiOCH": {"without the inhibitor": {"r²SCAN+rVV10": ["8.9 to 12.9", 10.7, 9.1], "rev-vdW-DF2": ["8.9 to 11.8", 9.6, 8.2], "optB88-vdW": ["7.3 to 18.1", 9.1, 7.7], "HSE06-D3(BJ)": ["10.0 to 13.4", 10.9, 9.3], "spread": [6.3, 1.8, 1.6]}}, "at_250_C": {"the inhibitor": "By r²SCAN+rVV10, on oxidised W the inhibitor stays, and on SiOCH it stays. On oxidised W the layer is of what a lone molecule went on to become (SiMe₂(NMe₂)₂ + 2 H* → SiC₄H₁₃N* + C₂H₇N) after exchange of its NMe₂ with the face's O–H, which might not happen in a crowd. On oxidised W each of its molecules keeps a reactive group on its Si, whose further reactions are left out. On oxidised W no rate is given for the layer's loss by heat or H₂. On SiOCH one more molecule would still lower the free energy, by about 0.5 eV, so a real layer may be denser, and may block better. On SiOCH the layer that we call full hides only 26% of the face, not counting any groups of the face's own. On SiOCH each of its molecules keeps a reactive group on its Si, whose further reactions are left out. On SiOCH no rate is given for the layer's loss by heat.", "without the inhibitor": "By r²SCAN+rVV10, on oxidised W the precursor is taken up by reacting (O–H* + Ru(EtCp)₂ → O–Ru(EtCp)* + EtCpH), at about 10^-4 s⁻¹. On oxidised W that reaction may have an easier way than the one that is given, so the rate may be too low. On SiOCH the precursor is taken up by reacting (O–H* + Ru(EtCp)₂ → O–Ru(EtCp)* + EtCpH), at under 10^-10 s⁻¹. On SiOCH part of that reaction's way has no calculated top, so the rate may be too high. Its calculated uptake is at least tenfold faster on oxidised W by all 4 methods."}}}